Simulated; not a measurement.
{"formula": "Y3IrO7", "space_group": "P2_1/m", "property": "relaxed structure and formation energy", "method": {"name": "r²SCAN", "program": "our DFT code", "known_error": "On oxides and halides in our tests, it missed measured formation enthalpies by 0.07 eV per atom and volumes by 1% on average. Its competing phases and elements may have used any of our builds. Put on one zero, their energies agreed within 0.13 meV per atom in nine of ten, but about one magnetic run in fifty ended in another state."}, "notes": ["The values with spin–orbit coupling rest on a further run, with no atom moved and the spins started along c. All the others leave it out. In our tests on six compounds, our DFT code and VASP differed by 0.01 eV per atom on average in the coupling's effect on the formation energy.", "The hull is built from a list of measured and predicted phases of these elements, in the same method. Most of those were relaxed by a learned potential and then loosely by DFT, which in a few left the potential's cell as it was.", "In our tests the cohesive energies of 22 transition metals missed by 0.4 eV per atom on average, and a compound carries its elements' errors in proportion.", "A label such as Y1 counts that element's sites, in the structure's order.", "The formation energy is relative to hcp Y (ferromagnetic in r²SCAN, unlike the real metal; the moments lower that metal by about 40 meV per Y atom), fcc Ir and O₂ molecules.", "Its gap is called direct or indirect in the zone of the magnetic cell, which is twice as large as the crystal's primitive cell and folds its bands.", "The magnetic orders were compared without spin–orbit coupling, which is strong on Ir, and can change which is lowest.", "r²SCAN can choose the wrong magnetic order, or give one to a crystal that really has none."], "caution": "Some of these results are doubtful; see the notes after them.", "structure": {"cell": {"a": 6.305, "b": 7.321, "c": 6.462, "beta": 109.96}, "sites": [["Y", "2a", 0, 0, 0], ["Y", "2e", 0.0705, 0.25, 0.5172], ["Y", "2e", 0.5177, 0.25, 0.0634], ["Ir", "2d", 0.5, 0, 0.5], ["O", "2e", 0.1476, 0.25, 0.8774], ["O", "2e", 0.4067, 0.25, 0.3967], ["O", "2e", 0.8949, 0.25, 0.1601], ["O", "4f", 0.1892, 0.5393, 0.4572], ["O", "4f", 0.4221, 0.535, 0.1746]], "relaxed_in": "r²SCAN", "before_relaxation": {"source": "a guess, made by putting other elements into another crystal's structure, and relaxing or resizing it with learned potentials", "space_group": "Cmcm", "cell": {"a": 10.403, "b": 7.345, "c": 7.298}, "sites": [["Y", "4a", 0, 0, 0], ["Y", "8g", 0.2257, 0.2939, 0.25], ["Ir", "4b", 0, 0.5, 0], ["O", "4c", 0, 0.4121, 0.25], ["O", "8g", 0.1342, 0.0227, 0.25], ["O", "16h", 0.1276, 0.3078, 0.5379]]}}, "values": {"formation_energy_eV_per_atom": -2.933, "energy_above_hull_meV_per_atom": 11, "cohesive_energy_eV_per_atom": 6.51, "band_gap_eV": 0.46, "gap_is_direct": false, "least_direct_gap_eV": 0.48, "density_g_per_cm3": 6.76, "volume_Å3_per_atom": 12.74, "magnetic_order": "antiferromagnetic", "kind_of_order_is_decided_in_this_method": true, "net_moment_μB_per_formula_unit": 0.0, "formation_energy_with_spin_orbit_eV_per_atom": -2.946, "band_gap_with_spin_orbit_eV": 0.5, "dimensions_of_bonding": 3, "is_polar": false, "nearest_neighbours_Å": {"Ir–O": 1.91, "Y–O": 2.19}, "neighbours": {"Y1": "8 O (4 at 2.31, 2 at 2.52 and 2 at 2.80 Å) [distorted YO₈ cube]", "Y2 and Y3": "7 O at 2.19 to 2.50 Å [distorted YO₇ pentagonal bipyramid]", "Ir": "6 O (2 at 1.91, 2 at 1.97 and 2 at 2.01 Å) [IrO₆ octahedron, angles 80 to 100°]", "O1 and O3": "4 Y at 2.19 to 2.31 Å", "O2": "2 Ir at 1.97 Å (137° apart) and 2 Y at 2.48 and 2.50 Å", "O4": "1 Ir at 1.91 Å and 3 Y (1 at 2.30, 1 at 2.32 and 1 at 2.80 Å)", "O5": "1 Ir at 2.01 Å and 3 Y (1 at 2.32, 1 at 2.35 and 1 at 2.52 Å)"}, "shortest_distances_of_other_pairs_Å": {"Y–Ir": 3.3, "Y–Y": 3.64, "Ir–Ir": 3.66}, "lowest_mixture_of_other_formulas": [{"formula": "Y6IrO12", "space_group": "R-3", "share_of_atoms": 0.864, "formation_energy_eV_per_atom": -3.258, "structure_is_from": "Alexandria"}, {"formula": "IrO2", "space_group": "P4_2/mnm", "share_of_atoms": 0.136, "formation_energy_eV_per_atom": -0.949, "structure_is_from": "the Materials Project"}], "energy_above_that_mixture_meV_per_atom": 9}, "notes_on_the_results": {"notes": ["A learned potential took the relaxation's first steps, and DFT finished it. Its relaxation looked for no distortion of lower symmetry, except any that an order of spins or orbitals brings. A separate calculation of its harmonic phonons, in the same method, gave an imaginary mode. That may mean that the crystal would distort at 0 K, but in a metal or a magnet it can also be only an error of that calculation. These values are for the structure as given.", "The crystal's relaxation began in space group Cmcm with 22 atoms in the primitive cell, and didn't keep that symmetry.", "Through its 8 O, Y1 shares edges with 10 Y and 2 Ir. Through their 7 O, Y2 and Y3 each share edges with 6 Y and 2 Ir, and corners with 3 Y and 2 Ir. Through its 6 O, Ir shares edges with 6 Y, and corners with 4 Y and 2 Ir (Ir–O–Ir 137°).", "The crystal lies 11 meV per atom above another structure of this formula, one from Alexandria in space group Cmcm. That structure has a formation energy of −2.945 eV per atom and 13.0 Å³ per atom, and is listed with 22 atoms in its primitive cell. On its own mesh of k-points, that structure's gap is 0.5 eV in r²SCAN (a full calculation may find another magnetic order, and a gap that differs by about 1 eV).", "Against the structure on which the magnetic orders were first compared, the lowest one's relaxation strains the crystal by up to 1.5% and shifts atoms by up to 0.13 Å.", "Without a U, the gap in r²SCAN of a compound with moments on an open d shell can be several times too narrow.", "By the formula's charges, its Ir has four 5d electrons, and in an octahedron spin–orbit coupling usually leaves such an ion with no moment (J = 0). So the real crystal may well have no moments on Ir, and no order of them. In our tests K₂OsBr₆ and Ba₂YIrO₆ kept their moments even with the coupling, though both are really non-magnetic (Warzanowski et al., doi:10.1103/PhysRevB.108.125120, 2023; and Hammerath et al., arXiv:1707.06027, 2017)."]}, "run_times": {"relaxation_and_ground_state": ["The learned potential PET-MAD, first guess at the structure, which DFT may not use (22 atoms): 26 s on 4 vCPUs (AMD EPYC).", "Our DFT code, r²SCAN single point, 2 runs (22 atoms): 16 s (128 k-points, light settings) and 18 s (48 k-points, spin-polarised) on 4 vCPUs (AMD EPYC).", "Our DFT code, r²SCAN single point, 18 runs (spin-polarised): from 11 s (22 atoms, 144 k-points, light settings) to 72 s (44 atoms, 90 k-points, light settings) on 16 vCPUs, summing to 11 min.", "Our DFT code, r²SCAN relaxation, 6 runs (spin-polarised): from 26 s (22 atoms, 144 k-points, 5 steps) to 6.3 min (44 atoms, 72 k-points, 11 steps) on 16 vCPUs, summing to 16 min.", "Our DFT code, r²SCAN single point with band energies, 5 runs (44 atoms, spin-polarised): from 30 s (24 k-points, bands at 15 k-points) to 1.7 min (72 k-points, bands at 91 k-points) on 16 vCPUs (AMD EPYC), summing to 5.4 min.", "Our DFT code, r²SCAN+SOC single point with band energies (44 atoms, 24 k-points, bands at 15 k-points): 8.5 min on 16 vCPUs (AMD EPYC).", "Together these used 11 vCPU-hours."]}}